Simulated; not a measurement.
{"formula": "Mg2PN3", "space_group": "Cmc2_1", "property": "Seebeck coefficient against doping and temperature", "of": {"carriers": "holes"}, "method": {"name": "Boltzmann equation at a constant relaxation time, on HSE06's bands with spin–orbit coupling, as our own script fitted them to its levels and r²SCAN's", "program": "The DFT code and BoltzTraP2 26.3.1", "known_error": "In our only tests with gaps over 1 eV in r²SCAN, on three oxides and TiCoSb, whose gaps reach 2.2 eV, it fell short of all 14 measured coefficients, typically by a third."}, "notes": ["BoltzTraP2 interpolated the bands from 296 k-points that symmetry leaves distinct, and misses further points near the edges by about 1 meV.", "Each mass is that of one parabolic band with as many holes and the same conductivity or Seebeck coefficient.", "The values without an axis are for grains of all orientations side by side.", "While one sign of carrier conducts, the coefficient depends on how the relaxation time changes with energy, and not on its length. The second set of values has scattering in proportion to the density of states, which in doped crystals missed measurements by more, nearly always falling short, and sometimes had the wrong sign.", "Doping only moves the Fermi level in the static crystal's bands, which is crude at 10²¹ per cm³. Phonon drag and polarons are left out, and whether the crystal can be so doped or so heated isn't calculated.", "The remaining notes are on the crystal's structure and ground state.", "The gap in r²SCAN is typically 20 to 30% too narrow, by our tests."], "caution": "Some of these results are doubtful; see the notes after them.", "values": {"net_doping_per_cm3": [1e+18, 1e+19, 1e+20, 1e+21], "seebeck_coefficient_microvolt_per_K": {"300 K": [596, 399, 209, 68], "600 K": [691, 493, 298, 129], "900 K": [751, 553, 356, 176]}, "seebeck_coefficient_with_scattering_by_density_of_states_microvolt_per_K": {"300 K": [547, 350, 165, 38], "600 K": [634, 436, 242, 72], "900 K": [684, 486, 289, 107]}, "seebeck_coefficient_by_axis_microvolt_per_K": {"a": {"300 K": [592, 395, 204, 60], "600 K": [680, 481, 286, 114], "900 K": [733, 535, 338, 156]}, "b": {"300 K": [605, 407, 217, 75], "600 K": [705, 507, 312, 144], "900 K": [771, 573, 376, 196]}, "c": {"300 K": [595, 397, 207, 68], "600 K": [690, 492, 296, 128], "900 K": [749, 551, 354, 173]}}, "conductivity_over_relaxation_time_1e18_per_ohm_m_s": {"300 K": [0.024, 0.24, 2.4, 22], "600 K": [0.023, 0.23, 2.3, 21], "900 K": [0.021, 0.21, 2.1, 20]}, "conductivity_over_relaxation_time_by_axis_1e18_per_ohm_m_s": {"a": {"300 K": [0.02, 0.2, 1.9, 17], "600 K": [0.018, 0.18, 1.8, 15], "900 K": [0.015, 0.15, 1.5, 13]}, "b": {"300 K": [0.016, 0.16, 1.6, 17], "600 K": [0.016, 0.16, 1.6, 17], "900 K": [0.016, 0.16, 1.6, 16]}, "c": {"300 K": [0.036, 0.36, 3.6, 33], "600 K": [0.034, 0.34, 3.4, 32], "900 K": [0.031, 0.31, 3.1, 29]}}, "fermi_level_below_the_valence_band_top_eV": {"300 K": [-0.12, -0.05, 0.01, 0.15], "600 K": [-0.29, -0.17, -0.04, 0.13], "900 K": [-0.48, -0.3, -0.12, 0.1]}, "conductivity_mass_in_electron_masses": {"300 K": [1.2, 1.2, 1.2, 1.3], "600 K": [1.2, 1.2, 1.2, 1.3], "900 K": [1.3, 1.3, 1.3, 1.4]}, "seebeck_mass_in_electron_masses": {"300 K": [2.2, 2.2, 2.2, 2.3], "600 K": [2.3, 2.3, 2.3, 2.5], "900 K": [2.4, 2.4, 2.5, 2.6]}, "highest_power_factor_over_relaxation_time_1e10_W_per_m_K2_s": {"300 K": 12, "600 K": 35, "900 K": 61}, "doping_at_that_power_factor_per_cm3": {"300 K": 3e+20, "600 K": 1e+21, "900 K": 1e+21}, "seebeck_coefficient_at_that_power_factor_microvolt_per_K": {"300 K": 129, "600 K": 129, "900 K": 176}, "gap_of_these_bands_eV": 5.07}, "structure": {"cell": {"a": 9.724, "b": 5.653, "c": 4.707}, "sites": [["Mg", "8b", 0.1633, 0.1662, 0], ["P", "4a", 0, 0.338, 0.4778], ["N", "4a", 0, 0.3901, 0.1233], ["N", "8b", 0.1405, 0.1969, 0.5496]], "relaxed_in": "r²SCAN", "starting_structure": "a calculated one from the Materials Project"}, "ground_state": {"method": "r²SCAN", "program": "dft", "energy_above_hull_meV_per_atom": 0, "magnetic_order": "none"}, "notes_on_the_results": {"notes": ["The bands are r²SCAN's, corrected by a fit to HSE06's own levels at 55 k-points. Near the edges the fit misses a point that is left out of it by about 1 meV, on average.", "The bands have a gap of 5.07 eV, against a gap of 4.30 eV in r²SCAN with spin–orbit coupling.", "Within 0.3 eV of their top, the valence bands have maxima at the zone-boundary point k = (0, 0, 0.5) (one valley, shared by 2 bands) and at a point near k = (0.99, 0.32, 0) (2 valleys, 0.29 eV lower). Here k is in the reciprocal axes of the conventional cell. Valleys with a barrier of under 15 meV between them count as one.", "The highest power factor is sought among the dopings of 10¹⁷ to 10²¹ per cm³ that give the coefficient the carriers' own sign, and leave the Fermi level within 0.5 eV of the gap. At 600 and 900 K it is still rising at one of those limits."]}, "run_times": {"this_property": ["r²SCAN+SOC single point with band energies, 7 runs (12 atoms, 72 k-points): from 9 s (bands at 10 k-points) to 56 s (bands at 58 k-points) on 16 vCPUs, summing to 3.5 min.", "Gaussian-process model of a hybrid's correction to the bands, 3 runs: 2 to 3 s each on 4 vCPUs (AMD EPYC), summing to 7 s.", "HSE06+SOC single point with band energies, 2 runs (12 atoms, 36 k-points, light settings): 5.8 min (bands at 19 k-points) and 12 min (bands at 24 k-points) on 16 vCPUs (AMD EPYC).", "BoltzTraP2, band interpolation and Boltzmann transport (12 atoms, 12 bands, 296 irreducible k-points): 8 s on 4 vCPUs (AMD EPYC).", "BoltzTraP2, band interpolation and search for valleys (12 atoms, 12 bands, 296 irreducible k-points): 4 s on 4 vCPUs (AMD EPYC).", "Together these used 5.6 vCPU-hours."]}}